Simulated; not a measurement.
{"formula": "Ti4V(PO4)6", "space_group": "R-3", "property": "band gap", "method": {"name": "HSE06, without phonons or spin–orbit coupling", "program": "dft", "known_error": "In our tests on seven magnetic oxides of Ti or V, HSE06's gap was 0.9 to 2.2 eV wider than the measured one."}, "notes": ["The least direct gap is taken within one spin.", "HSE06 can hold up moments and open a false gap in a compound that is really a metal, as many with one d electron or a mixed valence are.", "Coordinates of k are in the reciprocal axes of the conventional cell.", "The remaining notes are on the crystal's structure and ground state.", "r²SCAN+U can choose the wrong magnetic order, or give one to a crystal that really has none."], "caution": "The crystal's structure or ground state is in some doubt; see the notes after the results.", "structure": {"cell": {"a": 8.583, "c": 20.738}, "sites": [["Ti", "6c", 0, 0, 0.1458], ["Ti", "6c", 0, 0, 0.3676], ["V", "3a", 0, 0, 0], ["P", "18f", 0.0067, 0.2911, 0.7465], ["O", "18f", 0.0102, 0.1917, 0.8079], ["O", "18f", 0.0123, 0.1922, 0.6871], ["O", "18f", 0.024, 0.197, 0.418], ["O", "18f", 0.0263, 0.8418, 0.9225]], "relaxed_in": "r²SCAN+U (U = 1.4 eV on Ti and 1 eV on V)", "starting_structure": "a guess, made by putting other elements into another crystal's structure, and relaxing or resizing it with learned potentials"}, "values": {"band_gap_eV": 2.21, "gap_type": "indirect, but nearly direct", "valence_top_at": "zone-boundary point k = (0, 0.5, 1)", "conduction_bottom_at": "Γ", "least_direct_gap_eV": 2.23, "least_direct_gap_at": "Γ", "sizes_of_the_largest_moments_within_atomic_spheres_μB": {"V": 2.32}}, "ground_state": {"method": "r²SCAN+U", "program": "dft", "energy_above_hull_meV_per_atom": 0, "band_gap_eV": 1.31, "magnetic_order": "ferromagnetic", "kind_of_order_is_decided_in_this_method": false}, "notes_on_the_results": {"notes": ["Both edges belong to the majority spin.", "The remaining notes are on the crystal's structure and ground state.", "The magnetic order is undecided, since the lowest states are too close to rank with confidence. The spins lie 8.5 Å or more apart and hardly couple, so they would be paramagnetic at all but the lowest temperatures."]}, "run_times": {"this_property": ["HSE06 single point with band energies (35 atoms, 16 k-points, bands at 3 k-points, spin-polarised): 82 s on 16 vCPUs (AMD EPYC)."]}}